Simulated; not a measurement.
{"formula": "Te2O5", "space_group": "P2_1", "property": "band gap under pressure", "method": {"name": "r²SCAN, from cells of slightly less and more volume with the shape and atoms relaxed, at 0 K", "program": "dft", "known_error": "In our tests of r²SCAN on nine mostly stiff crystals without moments, the gap's dE/d ln V was on average 1.0 eV from the measured one and its dE/dP 7 meV per GPa, though a soft crystal's error per GPa can be many times that."}, "notes": ["The slopes leave out spin–orbit coupling, which can change them.", "The remaining notes are on the crystal's structure and ground state.", "The gap in r²SCAN is typically 20 to 30% too narrow, by our tests."], "caution": "Some of these results are doubtful; see the notes after them.", "values": {"gap_slope_with_pressure_meV_per_GPa": 69.1, "gap_slope_with_log_volume_eV": -2.94, "least_direct_gap_slope_with_log_volume_eV": null, "hydrostatic_bulk_modulus_GPa": 42.5}, "structure": {"cell": {"a": 5.411, "b": 4.73, "c": 8.028, "beta": 103.82}, "sites": [["Te", "2a", 0.1379, 0, 0.3785], ["Te", "2a", 0.2562, 0.3864, 0.0106], ["O", "2a", 0.0335, 0.6474, 0.0966], ["O", "2a", 0.1222, 0.347, 0.4884], ["O", "2a", 0.1676, 0.5795, 0.7931], ["O", "2a", 0.333, 0.2075, 0.2237], ["O", "2a", 0.4694, 0.1466, 0.9084]], "relaxed_in": "r²SCAN", "starting_structure": "a measured one from the Crystallography Open Database"}, "ground_state": {"method": "r²SCAN", "program": "dft", "energy_above_hull_meV_per_atom": 0, "band_gap_eV": 2.42, "band_gap_with_spin_orbit_eV": 2.41, "magnetic_order": "none"}, "notes_on_the_results": {"notes": ["With 2% less and more volume (steps of 0.02 in ln V), and the shape and atoms relaxed, the pressure changes by +0.87 and −0.83 GPa, which is a bulk modulus of 42.5 GPa. Each 1% of volume changes a by 0.15%, b by 0.25% and c by 0.44%, and the angles too.", "The r²SCAN gap changes by +56 meV when squeezed and by −61 meV when stretched, so dE/d ln V is −2.94 eV and dE/dP is 69.1 meV per GPa.", "The least direct gap changes by +69 meV when squeezed and by −104 meV when stretched. Those make no single slope. The squeezed side alone gives a dE/d ln V of −3.45 eV and the stretched side −5.19, and neither counts as a result."]}, "run_times": {"this_property": ["r²SCAN relaxation in a fixed cell, 7 runs (14 atoms, 192 k-points): from 17 s (3 steps) to 2.5 min (8 steps) on 16 vCPUs, summing to 7.8 min.", "r²SCAN single point with band energies, 3 runs (14 atoms, 48 k-points, bands at 71 k-points): 6 to 16 s each on 16 vCPUs, summing to 33 s.", "Together these used 2.2 vCPU-hours."]}}